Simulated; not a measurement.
{"material": "amorphous Zr₂₈Hf₂₇La₂₃Ti₂₂ oxide", "nominal_atomic_percent": {"Hf": 9.36, "La": 7.97, "O": 65.34, "Ti": 7.63, "Zr": 9.71}, "how_its_cells_were_made": "The learned potential PET-MAD-S 1.6 cooled 6 melts of about 100 atoms (starting temperature 4200 to 4500 K) at 94 to 280 K/ps, with its pressure corrected to DFT's, to 45% of their starting temperature, and then to 300 K in a few ps. VASP, in r²SCAN+rVV10 without spin, then relaxed each glass's atoms and volume at 0 K. Springs kept the hot anions from pairing. So fast a quench leaves more disorder than a real glass has, and the composition may really crystallise or unmix.", "cell": "Number 4 of 6. One cell's values scatter about the glass's.", "atoms_in_the_cell": {"Hf": 9, "La": 8, "O": 66, "Ti": 8, "Zr": 10}, "structure": {"method": "A learned potential's quench, last relaxed in r²SCAN+rVV10 by our DFT code.", "cubic_cell_side_angstrom": 11.042, "positions_angstrom": {"Hf": [[9.89, 4.14, 5.51], [7.05, 1.5, 5.63], [3.71, 9.97, 9.77], [4.09, 3.39, 3.75], [4.12, 1.33, 6.78], [2.76, 4.44, 0.31], [9.4, 5.85, 2.74], [10.1, 10.38, 5.57], [0.91, 3.7, 2.82]], "La": [[6.48, 4.54, 1.11], [10.61, 1.74, 8.06], [8.54, 7.35, 6.86], [1.33, 7.37, 1.21], [2.26, 4.57, 7.04], [10.79, 9.53, 9.65], [8.93, 1.65, 2.82], [1.67, 10.6, 3.19]], "O": [[8.54, 2.86, 8.16], [1.61, 2.22, 7.17], [2.03, 6.32, 5.33], [8.55, 0.1, 6.72], [0.07, 7.21, 7.57], [6.18, 3.31, 4.6], [6.01, 9.92, 9.85], [2.77, 4.38, 2.45], [0.8, 3.72, 4.96], [6.08, 0.91, 7.33], [6.4, 6.71, 0.12], [3.5, 8.15, 6.56], [8.51, 8.71, 0.57], [6.46, 8.86, 7.2], [4.32, 0.67, 10.54], [0.48, 5.79, 2.83], [8.6, 8.8, 8.88], [3.66, 10.74, 7.86], [5.94, 9.15, 1.67], [3.19, 9.14, 0.51], [10.11, 2.75, 10.23], [6.81, 6.38, 8.48], [4.66, 5.35, 3.99], [2.1, 8.03, 3.32], [10.12, 7.79, 2.73], [10.81, 4.31, 7.35], [0.74, 4.04, 0.77], [9.83, 3.9, 3.24], [3.47, 3.04, 5.66], [3.49, 6.33, 0.87], [9.62, 8.52, 5.32], [9.03, 5.66, 8.97], [8.91, 11.03, 1.24], [7.4, 0.2, 4.14], [0.06, 1.09, 5.04], [9.94, 6.04, 4.88], [0.37, 9.6, 1.15], [8.04, 5.03, 6.22], [1.79, 5.09, 9.61], [3.9, 2.73, 8.3], [10.66, 7.24, 10.44], [4.17, 5.49, 8.11], [8.72, 5.74, 0.88], [0.2, 1.75, 1.96], [6.93, 3.86, 9.8], [4.57, 4.06, 10.66], [5.67, 6.62, 5.81], [1.95, 9.24, 8.96], [2.61, 0.3, 5.63], [0.12, 10.46, 7.38], [2.29, 2.16, 3.55], [8.03, 0.65, 9.82], [2.56, 2.32, 0.52], [7.96, 2.75, 0.91], [4.44, 8.04, 9.54], [0.63, 0.76, 10.06], [3.76, 0.22, 2.4], [4.62, 8.96, 4.04], [6.12, 3.82, 7.3], [10.15, 10.44, 3.45], [7.45, 5.61, 3.46], [5.09, 1.0, 4.92], [8.77, 2.49, 5.28], [6.17, 0.66, 1.63], [4.97, 2.88, 2.03], [0.98, 9.32, 5.21]], "Ti": [[0.63, 2.12, 0.23], [1.61, 1.95, 5.33], [9.78, 9.48, 1.91], [6.44, 5.12, 4.9], [7.66, 4.44, 8.06], [5.0, 4.0, 8.82], [4.24, 1.41, 1.09], [8.29, 2.47, 10.18]], "Zr": [[7.12, 10.4, 0.45], [4.77, 7.83, 0.54], [2.1, 9.68, 6.96], [3.8, 7.27, 4.69], [8.24, 7.05, 10.38], [0.46, 7.36, 4.57], [7.2, 10.37, 8.21], [11.03, 5.88, 8.96], [5.16, 7.32, 7.76], [5.51, 10.6, 3.34]]}}, "density": {"method": "The volume that VASP's r²SCAN+rVV10 gave after the learned potential's quench.", "known_error": "It was 4% from the measured density (root mean square) in 45 oxide glasses and dense films.", "g_per_cm3": 6.25}, "thermal_conductivity": {"method": "Calculated by the harmonic theory of Allen and Feldman, in r²SCAN+rVV10 without spin, by our plane-wave PAW DFT code. That relaxed the cell's atoms again at its volume, to 0.003 eV/Å, and found its force constants by perturbation theory, at 500 eV and Γ. They were interpolated to 4×4×4 wavevectors, with the long-ranged forces of the Born charges. A mode's diffusivity sums its couplings to the others by the heat flux, and we gave that sum's delta function a Gaussian's standard deviation of 1.1 meV, which is four spacings of the lower half of the modes. The modes have Bose–Einstein statistics, and the structure is frozen at every temperature. Anharmonicity, the long free paths of sound waves, any electrons' heat and a film's interfaces are left out.", "known_error": "It usually reads low, and it failed its check on films. For about 55 bulk oxide glasses at room temperature, it gave a median 0.8 of the measured value, and 0.65 to 1.1 for eight in ten. About a quarter of those were measured as diffusivities, which we multiplied by our own heat capacities. For 19 oxide and nitride films the median was 0.8 too, but that range was 0.5 to 1.6, and it predicted the changes between one laboratory's films no better than assuming none. In–Zn and In–Ga–Zn oxides read 0.45 to 0.75, and no oxide of Hf or Zr could be checked. Other temperatures are nearly unchecked, and the cold values can be much lower still, as Si₃N₄'s was at 100 K.", "cautions": ["Some of these results are doubtful; see the notes after them."], "at_300_k_w_per_m_k": 0.855, "along_x_y_and_z_at_300_k_w_per_m_k": [0.893, 0.845, 0.828], "by_temperature_w_per_m_k": {"100 K": 0.422, "150 K": 0.588, "200 K": 0.709, "250 K": 0.795, "300 K": 0.855, "400 K": 0.93, "500 K": 0.971, "600 K": 0.996}, "notes_on_the_results": {"cautions": ["In this cell, some interpolated modes away from Γ are imaginary, and are left out."]}}, "dielectric_response": {"method": "Perturbation theory in r²SCAN+rVV10 by our DFT code, on a shifted 2×2×2 mesh, with the ions' part from the harmonic modes at Γ. One soft mode can dominate that part in a cell.", "known_error": "These weren't themselves checked against measurements. In 356 oxide cells both constants were a median 2% above those of a method in VASP, whose static constant erred by about 25% against measured oxides. That one was 1.6 to 1.8 times too high for five of nine films with much La or Zr, and only 0.4 to 0.6 of the four highest measured constants, those of Nb₂O₅, SrTa₂O₆, LaLuO₃ and a bismuth borate.", "electronic_dielectric_constant": 4.55, "static_dielectric_constant": 29.4, "mean_born_charges_e": {"Hf": 5.12, "La": 4.29, "O": -2.57, "Ti": 4.68, "Zr": 5.16}}, "notes_on_the_results": {"remarks": ["1 of the 6 melts showed Bragg peaks at first, and ended amorphous only when cooled again, faster."]}, "run_times": ["r²SCAN+rVV10 relaxation, perturbation theory with a field and Allen–Feldman sums in our DFT code (101 atoms): 655 s on 16 vCPUs (AMD EPYC)."]}